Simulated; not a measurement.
{"formula": "YHf2Zr3N6", "space_group": "C2/m", "property": "electric field gradients and quadrupole couplings", "method": {"name": "r²SCAN", "program": "dft", "known_error": "In our tests on 74 crystals, 83 quadrupole couplings of various elements lay typically 10% from the measured ones, and within 25% four times in five, though small ones can be far off."}, "notes": ["The gradients are for atoms at rest. Vzz is the tensor's principal value of largest size. A coupling is the size of eQVzz/h, for the isotope's tabulated quadrupole moment Q (Stone, IAEA, INDC(NDS)-0833, 2021). A site's number counts its element's sites in the structure's order.", "Spin–orbit coupling is left out, which can move the gradients at and beside Hf. In our tests it moved some heavy elements' by next to nothing, and Bi's in Bi₂Se₃ by over half."], "caution": "Some of these results are doubtful; see the notes after them.", "values": {"sites": {"Y": {"Vzz_1e21_V_per_m2": -2.12, "asymmetry": 0.01}, "Hf": {"Vzz_1e21_V_per_m2": 2.07, "asymmetry": 0.97, "isotope": "177Hf", "quadrupole_coupling_size_MHz": 169, "highest_NQR_line_MHz": 32.4}, "Zr1": {"Vzz_1e21_V_per_m2": 6.64, "asymmetry": 0.11, "isotope": "91Zr", "quadrupole_coupling_size_MHz": 28.3, "highest_NQR_line_MHz": 8.46}, "Zr2": {"Vzz_1e21_V_per_m2": -3.35, "asymmetry": 0.28, "isotope": "91Zr", "quadrupole_coupling_size_MHz": 14.3, "highest_NQR_line_MHz": 4.22}, "N1": {"Vzz_1e21_V_per_m2": 0.16, "asymmetry": 0.6, "Vzz_axis": "at 56° to its shortest bond (to Hf)", "isotope": "14N", "quadrupole_coupling_size_MHz": 0.077, "highest_NQR_line_MHz": 0.07}, "N2": {"Vzz_1e21_V_per_m2": -1.11, "asymmetry": 0.12, "Vzz_axis": "along its bonds to Y and Zr", "isotope": "14N", "quadrupole_coupling_size_MHz": 0.55, "highest_NQR_line_MHz": 0.429}, "N3": {"Vzz_1e21_V_per_m2": 0.94, "asymmetry": 0.06, "Vzz_axis": "along its bonds to Hf and Zr", "isotope": "14N", "quadrupole_coupling_size_MHz": 0.462, "highest_NQR_line_MHz": 0.353}}}, "structure": {"cell": {"a": 14.2, "b": 3.252, "c": 6.542, "beta": 103.26}, "sites": [["Y", "2a", 0, 0, 0], ["Hf", "4i", 0.3329, 0, 0.665], ["Zr", "2c", 0, 0, 0.5], ["Zr", "4i", 0.3339, 0, 0.1684], ["N", "4i", 0.1689, 0, 0.5769], ["N", "4i", 0.1712, 0, 0.0941], ["N", "4i", 0.4958, 0, 0.737]], "relaxed_in": "r²SCAN", "starting_structure": "a calculated one from the Alexandria database"}, "ground_state": {"method": "r²SCAN", "program": "dft", "energy_above_hull_meV_per_atom": 51, "magnetic_order": "none"}, "notes_on_the_results": {"notes": ["At N1, a coarser mesh of k-points changes the gradient by 11%.", "By Löwdin's projections, N1's p orbital along the axis of Vzz holds 1.42 electrons, and the two across it 1.42 each on average; N2's p orbital along the axis of Vzz holds 1.43 electrons, and the two across it 1.41 each on average; N3's p orbital along the axis of Vzz holds 1.41 electrons, and the two across it 1.43 each on average. These counts move charge from anions to cations, so they compare only between sites with like neighbours, and to about 0.03 electron. In our tests an imbalance of under 0.2 electron followed the gradient poorly.", "At Y, Hf, Zr1 and Zr2, a coarser mesh of k-points may change the gradient by up to a quarter, or by 0.04 × 10²¹ V/m² where it is small.", "Where the asymmetry is near 1, Vzz's sign and axis say little."]}, "run_times": {"this_property": ["r²SCAN single point with electric field gradients, 2 runs (12 atoms): 13 s (648 k-points) and 24 s (1,440 k-points) on 16 vCPUs (AMD EPYC).", "r²SCAN single point (12 atoms, 648 k-points): 19 s on 16 vCPUs (AMD EPYC).", "Together these used 15 vCPU-minutes."]}}